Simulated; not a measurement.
{"formula": "Ag4TeO5", "space_group": "C2/c", "property": "dielectric response", "method": {"name": "r²SCAN perturbation theory, at 0 K", "program": "dft", "known_error": "In our tests against measurements, in r²SCAN, electronic permittivities were typically 5% off (81 crystals)."}, "notes": ["The values leave out spin–orbit coupling.", "The remaining notes are on the crystal's structure and ground state.", "r²SCAN puts Cu's and Ag's filled d levels too high, so such a compound's gap is typically 0.8 to 1.5 eV too narrow, and can close."], "caution": "Some of these results are doubtful; see the notes after them.", "structure": {"cell": {"a": 16.045, "b": 6.242, "c": 11.338, "beta": 105.26}, "sites": [["Ag", "4c", 0.25, 0.25, 0], ["Ag", "4e", 0, 0.0795, 0.25], ["Ag", "8f", 0.0625, 0.2319, 0.0284], ["Ag", "8f", 0.0914, 0.3669, 0.754], ["Ag", "8f", 0.2017, 0.1, 0.2306], ["Te", "8f", 0.1499, 0.2761, 0.4947], ["O", "8f", 0.0581, 0.4355, 0.3926], ["O", "8f", 0.0884, 0.1491, 0.6004], ["O", "8f", 0.124, 0.0316, 0.3888], ["O", "8f", 0.1813, 0.4819, 0.1028], ["O", "8f", 0.2392, 0.37, 0.4065]], "relaxed_in": "r²SCAN", "starting_structure": "a calculated one from the Materials Project"}, "values": {"static_permittivity": null, "electronic_permittivity": null, "ionic_permittivity": null, "refractive_index": null, "principal_refractive_indices": null, "birefringence": null, "reflectance_below_the_gap": null, "electronic_polarisability_Å3_per_formula_unit": null, "static_permittivity_tensor": null, "electronic_permittivity_tensor": null, "born_charges_e": null, "infrared_active_frequencies_cm-1": null, "permittivity_that_each_adds": null, "other_optical_frequencies_cm-1": null, "highest_polar_longitudinal_frequency_cm-1": null}, "ground_state": {"method": "r²SCAN", "program": "dft", "energy_above_hull_meV_per_atom": 10, "magnetic_order": "none"}, "notes_on_the_results": {"notes": ["The numbers that follow are only as calculated, and are too unsure to count as results. In r²SCAN the least direct gap is only 0.25 eV, under our limit of 0.3 eV, below which the response to a field may not be converged.", "Electronic permittivity ε∞, with the ions held: 6.97 along b, and from 6.38 to 6.82 in the plane of a and c, with a mean of 6.72. Well below the gap and above the vibrations, the mean gives a refractive index of 2.592, and the birefringence is 0.115. The least direct gap is only 0.25 eV in r²SCAN, whose gaps are usually too narrow, so the electronic permittivity and the figures that grow with it may be too large. In our tests r²SCAN's ε∞ was 7% above measurement in GaAs, but 29% in Cu₂O, whose band edge has d states.", "Born charges in e, as means over directions, with their range over an element's sites: Ag +1.14 to +1.48, Te +5.00, O −2.25 to −1.96.", "Static permittivity, with the ions free and the cell held: 16.0 along b, and from 16.3 to 18.5 in the plane of a and c, with a mean of 17.0. Of the 10.2 that the ions add to the mean permittivity, 1.16 comes from the vibration at 28 cm⁻¹ (kinetic energy 65% Ag, 22% Te and 14% O). The lowest vibration that adds 0.1 or more is at 26 cm⁻¹ (93% Ag), and adds 0.66. The polar vibrations' mean frequency, weighted by what each adds and taken over inverse squares, is 51 cm⁻¹.", "Optical vibrations at Γ, without the longitudinal shift, run from 23 to 665 cm⁻¹, and number 117. The lowest optical vibration's kinetic energy is 72% Ag, 14% O and 14% Te, and the highest one's 91% O. With the field that a long polar wave brings, the highest frequency in any direction is 670 cm⁻¹.", "The remaining notes are on the crystal's structure and ground state.", "The ground state's band edges weren't searched for again with spin–orbit coupling, so its gap with that may be too wide."]}, "run_times": {"this_property": ["r²SCAN DFPT Γ-point phonons, permittivity and Born charges with their ground state (40 atoms, 72 k-points, further k-points of its own for the field's response): 25 min on 16 vCPUs (AMD EPYC).", "r²SCAN DFPT Γ-point phonons with their ground state (40 atoms, 288 k-points): 42 min on 16 vCPUs (AMD EPYC).", "Together these used 18 vCPU-hours."]}}